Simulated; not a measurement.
{"fragment": "Co(CO)(NO)", "formula": "CoCNO2", "face": "CoSi(100)", "about": "Part of a network of reactions for the thermal atomic layer deposition of CoSi on itself. The slab was cut from the crystal at rev-vdW-DF2's lattice (a = 4.419 Å), and is 7.5 Å thick, with its lowest 50% of atoms held and Co and Si outermost. In rev-vdW-DF2 it had the lowest surface energy, by only 1 to 3%, of 29 endings of 6 low-index faces that aren't polar, each in its smallest cell, at chemical potentials midway between those of the film's equilibria with its two neighbouring solids. In rev-vdW-DF2's tests of this slab with Cl, CO and an adatom, a finer k-mesh than the energies' moved an energy of adsorption by up to 0.008 eV (0.5%), a wider cell (where the site was the same) by 0.005 eV (0.3%), and more held layers by 0.01 eV (0.7%), where the percentages are of those energies' mean size. The clean slab has no moment in rev-vdW-DF2, but r²SCAN+rVV10 has a magnetic state that is 20 meV an atom lower, which isn't used.", "method": "Plane-wave PAW DFT. rev-vdW-DF2 made the structures and vibrations, from starts that learned potentials proposed, and r²SCAN+rVV10, optB88-vdW and RPBE are single points on those structures. optB88-vdW is close kin to rev-vdW-DF2, so their agreement shows little, and RPBE has no dispersion, so it binds large fragments too weakly. A star marks what is adsorbed. Each fragment is alone in its cell on a clean face, where a film that grows is crowded and rough. Energies are electronic, with no zero-point energy unless they say so. The slab is Co48Si48, with its lowest 48 atoms held, in a cell of 1.17 nm² by 25 Å, with a dipole correction. Its k-mesh is 2×2 shifted for structures and 3×3 for energies, which are extrapolated from a Gaussian smearing of 0.2 eV. Each energy had a search for lower electronic states. rev-vdW-DF2's also tested for a magnet, and the other methods have spin only where it found one. Free molecules and solids were relaxed in rev-vdW-DF2 too, in cells and meshes of their own, and each method has one cutoff for them and the slab. Atoms count as bonded within 1.22 times the sum of their covalent radii plus 0.1 Å, and hollows of different stacking aren't told apart. Wavenumbers are with the slab held still, so by the reduced mass the stretch of a bond to one of its atoms is too low, by up to about half where that atom is much the lighter.", "search": "The learned potential PET-MAD relaxed 112 starts, which were made by docking it at random sites. It then tried 96 changes to the lowest. Another learned potential relaxed 144 more starts. DFT relaxed 6 of the proposed structures.", "known_errors": ["Against 9 binding energies of H, O and small molecules on Ru, Rh and Ir, derived from measurements, the mean absolute error was 0.33 eV (29% of the mean size) in rev-vdW-DF2, 0.49 (43%) in r²SCAN+rVV10, 0.33 (29%) in optB88-vdW and 0.29 (25%) in RPBE. In rev-vdW-DF2, all of them were too strong. RPBE's error is mostly that of NH₃ and two alkanes, which it binds too weakly or not at all. In rev-vdW-DF2, 7 differences between them of over 0.2 eV (0.61 on average) were 25% off, and 100% had the right sign. So rev-vdW-DF2 missed our pass mark (0.2 eV and 25%, with differences under 50% off and 85% right in sign). Trends between faces are barely tested. No measured case had a halogen, a precursor or a large ligand, or was on Mo or a compound.", "In all 26 whole reactions that were checked against tabulated enthalpies (of metal halides, carbonyls and RuO₄), all four methods put the way from the gaseous precursor to the film too far uphill, by a mean 1.6 to 1.9 eV a molecule (47% to 57% of the mean size). Their spread doesn't show this error, and how it's shared among the steps is unknown.", "A random 75 early fragments were searched again, about three times as hard and from another seed. In rev-vdW-DF2 that found a state over 0.1 eV lower (3% of a mean formation energy) in 6 of them, by at most 0.8 eV. The larger ones among them had had about 50 to 65 starts on PET-MAD, where later ones have 112."], "first_starts_that_became_something_else_on_PET-MAD": {"CoN(CO)* + O*": 3, "Co(NO)* + CO*": 2, "CoO(CO)* + N*": 1}, "formation_energy_eV": {"reaction": "Co(solid) + CH4(g) + 2 H2O(g) + NH3(g) → Co(CO)(NO)* + 5.5 H2(g)", "rev-vdW-DF2": 2.8, "r²SCAN+rVV10": 3.48, "optB88-vdW": 2.62, "RPBE": 3.5, "range": "0.88 eV, 28% of their mean size (0.86 eV without RPBE)", "signs": "agree"}, "in_rev-vdW-DF2": {"bonded": "Co to 2 Co and 2 Si; N to 1 Co", "bonds_to_the_slab_Å": {"Co1–Si(s)": [2.2, 2.28], "Co1–Co(s)": [2.4, 2.78], "N4–Co(s)": [1.81]}, "own_bonds_Å": {"Co1–C2": 1.77, "C2–O3": 1.15, "Co1–N4": 1.79, "N4–O5": 1.2}, "bader_charge_e": -0.54, "bader_charges_e": {"Co1": 0.14, "C2": 0.89, "O3": -1.11, "N4": -0.07, "O5": -0.39}, "work_function_eV": {"clean": 4.79, "with_it": 5.27}, "d_band_centre_of_the_bonded_atoms_when_clean_eV": -1.2, "largest_move_of_a_slab_atom_Å": 0.26, "wavenumbers_cm-1": "46 61 65 124 179 207 232 386 411 440 488 512 577 1605 1991", "poses_and_their_eV_above_it_on_the_structures_mesh": [["Co to 2 Co and 2 Si; N to 1 Co", 0.0], ["Co to 3 Co and 2 Si; C to 1 Co; N to 1 Co", 0.1], ["Co to 3 Co and 2 Si; N to 1 Co", 0.15], ["Co to 3 Co and 2 Si; C to 1 Co; N to 1 Co", 0.16], ["Co to 3 Co and 2 Si; C to 1 Co; N to 1 Co and 1 Si; O to 1 Si", 0.17]], "structure_Å": "Co1 0.00 0.00 1.27; C2 -1.18 -0.03 2.59; O3 -1.98 0.00 3.42; N4 1.61 0.48 1.87; O5 2.17 0.75 2.90; Co(s) -1.78 0.08 -0.86; Si(s) 0.37 -0.90 -0.79; Si(s) -0.31 1.81 0.06; Co(s) 2.04 0.51 0.12"}, "run_times": ["a search for a fragment's poses with the learned potential PET-MAD (101 atoms): 1,144 s on 16 vCPUs (AMD EPYC).", "relaxations with a learned potential, and not DFT (101 atoms): 49 s on one shared H100.", "rev-vdW-DF2 relaxation of a slab, 7 runs (96 to 101 atoms): 26 to 407 s each on 16 vCPUs (AMD EPYC).", "rev-vdW-DF2 single point on a slab, with a search for lower electronic states, 3 runs (96 to 101 atoms): 18 to 562 s each on 16 vCPUs (AMD EPYC).", "r²SCAN+rVV10 single point on a slab, with a search for lower electronic states, 2 runs (96 to 101 atoms): 173 to 227 s each on 16 vCPUs (AMD EPYC).", "optB88-vdW single point on a slab, with a search for lower electronic states, 2 runs (96 to 101 atoms): 42 to 59 s each on 16 vCPUs (AMD EPYC).", "RPBE single point on a slab, with a search for lower electronic states, 2 runs (96 to 101 atoms): 36 to 53 s each on 16 vCPUs (AMD EPYC).", "rev-vdW-DF2 force constants of an adsorbate by finite differences in the DFT code (101 atoms): 601 s on 16 vCPUs (AMD EPYC)."]}